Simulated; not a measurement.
{"formula": "Ac2HfP2N6", "space_group": "R-3m", "property": "orbital make-up of the electronic states", "method": {"name": "r²SCAN, with Löwdin's projections of the states", "program": "our DFT code", "known_error": "In our tests on 61 crystals, our DFT code and VASP agreed within 0.05 eV on a centre and 1 point on a share nine times in ten, but another choice of orbitals often changes a share by 10 to 60% of itself, and typically moves a centre by 0.1 eV, or by 0.3 for an early metal's d and 0.7 for a metal's p."}, "notes": ["Our DFT code projects the states on free atoms' orbitals, made orthogonal by Löwdin's method, and our own script averages over energy, so counts and shares are approximate.", "A shell's centre is the mean energy of the middle 80% of its filled states, over all its element's atoms, and its marks are the means around their 10% and 90% points. Its count includes its share of the bonds, so a formally empty shell has one too.", "What a shell has below the lowest energy that is counted, as in the 2s bands of N, O and F, is left out, so its count can be short.", "Energies are from the valence-band top, and states are counted down to −12 eV. A shell may have gaps between its marks, so its centre is a mean and needn't be a level. Weight in a distant band can pull a mark far out, and the centre too.", "The shares of the highest filled and the lowest empty state are means over any states that are degenerate with them. Those within 0.3 eV can differ, since a flatter band nearby can outweigh that state.", "The rest of the states lies in shells that aren't named, such as most elements' outer s, or in no orbital, as between the atoms. Most metals' empty p shells aren't projected on, so their neighbours' counts and shares take in part of that weight.", "The d shell of Ac is wide enough to take in part of the neighbours' states, so its weight in the filled states can be too high.", "The f shell of Ac is empty in the free atom, so its count is mixed in from other states, and its weight in the filled states depends much on the projection.", "r²SCAN puts the empty f levels of Ac too low, so their share of the lowest empty states can be too high.", "These states are calculated without spin–orbit coupling, which would split Hf 5d.", "The remaining notes are on the crystal's structure and ground state.", "The gap in r²SCAN is typically 20 to 30% too narrow, by our tests.", "With spin–orbit coupling a gap in r²SCAN is usually too narrow, so it needn't be nearer the real one than the gap without."], "structure": {"cell": {"a": 5.686, "c": 16.475}, "sites": [["Ac", "6c", 0, 0, 0.2332], ["Hf", "3a", 0, 0, 0], ["P", "6c", 0, 0, 0.4363], ["N", "18h", 0.1593, 0.8407, 0.588]], "relaxed_in": "r²SCAN", "starting_structure": "a calculated one from the Alexandria database"}, "values": {"filled_shells": {"Ac 6d": {"electrons_per_atom": 1.2, "centre_eV": -3.19, "lower_mark_eV": -6.1, "upper_mark_eV": -1.3}, "Ac 5f": {"electrons_per_atom": 0.4, "centre_eV": -2.88, "lower_mark_eV": -6.6, "upper_mark_eV": -1.0}, "Hf 5d": {"electrons_per_atom": 2.0, "centre_eV": -4.38, "lower_mark_eV": -7.4, "upper_mark_eV": -1.9}, "P 3p": {"electrons_per_atom": 1.6, "centre_eV": -5.79, "lower_mark_eV": -9.4, "upper_mark_eV": -1.9}, "N 2p": {"electrons_per_atom": 4.2, "centre_eV": -3.22, "lower_mark_eV": -6.4, "upper_mark_eV": -1.1}}, "shares_within_0.3_eV_of_the_valence_band_top_percent": {"N 2p": 65, "P 3p": 13, "Ac 6d": 3, "Ac 5f": 3, "Hf 5d": 1, "the rest": 16}, "shares_within_0.3_eV_of_the_conduction_band_bottom_percent": {"Ac 6d": 60, "Hf 5d": 21, "N 2p": 6, "Ac 5f": 5, "P 3p": 3, "the rest": 4}, "shares_of_the_highest_filled_state_percent": {"N 2p": 65, "P 3p": 14, "Ac 5f": 3, "Ac 6d": 1, "the rest": 17}, "shares_of_the_lowest_empty_state_percent": {"Ac 6d": 62, "Hf 5d": 21, "N 2p": 6, "P 3p": 4, "Ac 5f": 4, "the rest": 3}}, "ground_state": {"method": "r²SCAN", "program": "our DFT code", "energy_above_hull_meV_per_atom": 0, "magnetic_order": "none"}, "run_times": {"this_property": ["Our DFT code, r²SCAN single point with density of states (11 atoms, 6×6×6 k-mesh, 12×12×12 k-mesh for the density of states): 26 s on 16 vCPUs (Intel Xeon)."]}}